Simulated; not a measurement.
{"formula": "InGa3Sn2", "space_group": "Cmcm", "property": "electric field gradients and quadrupole couplings", "method": {"name": "r²SCAN", "program": "dft", "known_error": "In our tests on 74 crystals, 83 quadrupole couplings of various elements lay typically 10% from the measured ones, and within 25% four times in five, though small ones can be far off."}, "notes": ["The gradients are for atoms at rest. Vzz is the tensor's principal value of largest size. A coupling is the size of eQVzz/h, for the isotope's tabulated quadrupole moment Q (Stone, IAEA, INDC(NDS)-0833, 2021). A site's number counts its element's sites in the structure's order.", "Spin–orbit coupling is left out, which can move the gradients at and beside In and Sn. In our tests it moved some heavy elements' by next to nothing, and Bi's in Bi₂Se₃ by over half.", "The remaining notes are on the crystal's structure and ground state.", "r²SCAN puts grey tin, the reference for Sn, about 0.1 eV per atom too far below white tin, the metal (against the real difference in Mehl et al., arXiv:2010.07168). So a metal's formation energy can be about 0.1 eV too high for each Sn atom, as our fit to measured intermetallics also finds, with a wide scatter. That changes its energy above the hull only where elemental Sn is a competing phase."], "caution": "Some of these results are doubtful; see the notes after them.", "values": {"sites": {"In": {"Vzz_1e21_V_per_m2": 4.61, "asymmetry": 0.18, "isotope": "115In", "quadrupole_coupling_size_MHz": 86.1, "highest_NQR_line_MHz": 14.3}, "Ga1": {"Vzz_1e21_V_per_m2": 2.17, "asymmetry": 0.04, "Vzz_axis": "along c (towards a neighbouring Ga)", "isotope": "69Ga", "quadrupole_coupling_size_MHz": 8.97, "highest_NQR_line_MHz": 4.49}, "Ga2": {"Vzz_1e21_V_per_m2": 2.14, "asymmetry": 0.08, "Vzz_axis": "along c (towards a neighbouring Ga)", "isotope": "69Ga", "quadrupole_coupling_size_MHz": 8.86, "highest_NQR_line_MHz": 4.43}, "Sn": {"Vzz_1e21_V_per_m2": 3.25, "asymmetry": 0.32}}}, "structure": {"cell": {"a": 13.107, "b": 7.616, "c": 5.725}, "sites": [["In", "4c", 0, 0.3342, 0.25], ["Ga", "4a", 0, 0, 0], ["Ga", "8e", 0.3319, 0, 0], ["Sn", "8g", 0.1659, 0.8324, 0.25]], "relaxed_in": "r²SCAN", "starting_structure": "a calculated one from the Alexandria database"}, "ground_state": {"method": "r²SCAN", "program": "dft", "energy_above_hull_meV_per_atom": 105, "magnetic_order": "none"}, "notes_on_the_results": {"notes": ["At Ga1, a coarser mesh of k-points changes the gradient by 7%.", "At Ga2, a coarser mesh of k-points changes the gradient by 7%.", "By Löwdin's projections, Ga1's p orbital along the axis of Vzz holds 0.64 electrons, and the two across it 0.71 each on average; Ga2's p orbital along the axis of Vzz holds 0.64 electrons, and the two across it 0.71 each on average. These counts move charge from anions to cations, so they compare only between sites with like neighbours, and to about 0.03 electron. In our tests an imbalance of under 0.2 electron followed the gradient poorly.", "At In and Sn, a coarser mesh of k-points may change the gradient by up to a quarter, or by 0.04 × 10²¹ V/m² where it is small."]}, "run_times": {"this_property": ["r²SCAN single point with electric field gradients, 2 runs (12 atoms): 13 s (336 k-points) and 30 s (756 k-points) on 16 vCPUs (Intel Xeon).", "r²SCAN single point (12 atoms, 336 k-points): 21 s on 16 vCPUs (Intel Xeon).", "Together these used 17 vCPU-minutes."]}}